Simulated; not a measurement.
{"molecule": "RuCl2(OH)", "what": "How dichloro(hydroxo)ruthenium ionises, takes up an electron and breaks into ions, in the gas", "formula": "HCl2ORu", "ligands": {"OH": "hydroxo"}, "about": "Each species is calculated as one molecule in vacuum, in its lowest form found. Molecules are chosen to fill series, and some have never been made.", "series": ["The ions of MCl2(OH), in the gas", "The ions of RuCl2X, in the gas", "The ions of RuClₙ(OH), in the gas", "The ions of RuCl₃₋ₙ(OH)ₙ, in the gas", "Ions by the loss of Cl from MCl2(OH), in the gas", "Ions by the loss of Cl from RuCl2X, in the gas", "Ions by the loss of Cl from RuClₙ(OH), in the gas", "Ions by the loss of OH from MCl2(OH), in the gas", "Ions by the loss of X from RuCl2X, in the gas", "Ions by the loss of OH from RuClₙ(OH), in the gas"], "method": {"program": "PySCF 2.15.1, with density fitting. Our own code converges most of its orbitals, by direct minimisation, moves the atoms, and does some of its sums in a faster order.", "structures": "Relaxed in ωB97X-D3(BJ) and def2-TZVP (def2-SVP on C and H past 12 atoms), with core potentials beyond Kr, and with diffuse s and p functions for an anion. Differences of its forces gave the harmonic vibrations. Hirshfeld's charges and spins rest on spherical, spin-restricted Hartree–Fock atoms in their ground configurations, with fractional fillings.", "search": "A neutral's shapes, conformers and spins were searched with the learned potential OrbMol-v2, and then with DFT. Each ion was relaxed in its likely spins, first in def2-SVP, from the neutral's structure, from forms that the potential proposed and, with up to 8 atoms, from stretched and bent ones. It's the lowest form that any start reached, even if its bonds changed. Other isomers weren't searched for, and may lie lower.", "energies": "Differences of single points on those structures, with all electrons and scalar relativity (X2C), in x2c-TZVPPall with diffuse s, p and d functions (on H, x2c-TZVPall with a diffuse s). Each electronic state is the lowest found in ωB97X-D3(BJ), and the other methods start from it. Open shells are unrestricted, and so is a singlet where that was found to lower it. The main method is ωB97M-V, whose VV10 term is added after convergence, and B2GP-PLYP is a double hybrid. Each species has the spin that is lowest in ωB97M-V, unless all three other functionals put another lower. PBE0, and r²SCAN more so, tend to spread a hole or an extra electron too widely, which makes such ions too stable. An anion counts only if it holds its electron, in ωB97M-V and at its own structure, since the energy of one that doesn't depends on the basis.", "CCSD(T)": "On BHandHLYP's determinant of the same state, in x2c-QZVPPall with diffuse s to f functions (on H, x2c-TZVPPall with diffuse s and p). The empty orbitals are cut to the natural ones with fillings over about 10⁻⁴, and MP2 adds the rest. The valence is correlated, with the outer core of groups 1 to 12 and the filled d shell of groups 13 and 14. It isn't extrapolated to a complete basis.", "shared_terms": "Every method's value includes the same spin–orbit shift, from two-component X2C with Boettger's screening, in a split-valence basis, with 30% exact and 70% non-collinear Slater exchange, whose spin part is scaled where a transition metal's spin would otherwise change. In tests that scaling itself lowered a state by up to 0.14 eV (2% of an ionisation energy), and which states had it isn't recorded. The shift can also miss much of a degenerate level's lowering, which matters most in small radicals of heavy metals. Adiabatic values and thresholds are for 0 K, with the same unscaled zero-point energies. Vertical ones have none. An affinity is positive where the anion lies below the neutral.", "neutrals_whose_search_was_refined_in_PBE0-D3(BJ)_in_dft": ["RuCl2", "OH"]}, "checks_against_measurements": ["On 24 measured vertical ionisation energies of transition metals' compounds (d⁰ and d¹⁰ halides and oxides, metallocenes and two carbonyls), ωB97M-V is off by a mean of 0.22 eV (2.3%), which passes the limit of 5% that was set beforehand, as do its trends. It had no case like this one, so this counts as unchecked.", "On 23 measured adiabatic ionisation energies of transition metals' compounds (small oxides, carbonyls, Cp compounds and three monofluorides), ωB97M-V is off by a mean of 0.22 eV (2.9%), which passes the limit of 5% that was set beforehand, as do its trends. It had no case like this one, so this counts as unchecked.", "On 36 measured adiabatic electron affinities of transition metals' compounds (mostly oxides and carbonyls, with only two halides), ωB97M-V is off by a mean of 0.20 eV (9.8%), which passes the limit of 12% that was set beforehand, as do its trends. It had no case like this one, so this counts as unchecked.", "On 14 measured vertical detachment energies (two thirds of them of metal halides' closed-shell anions), ωB97M-V is off by a mean of 0.13 eV (2.7%), but that is too few to judge. It gave no value for 1 more. Its mean signed error is -2.0%, and its largest is 0.22 eV. Its differences between related molecules are 17% off, and 5 of the 5 that are clearly not zero have the right sign. The other methods' mean errors are PBE0-D3(BJ) 11.1% on 14, r²SCAN-D4 15.0% on 14, B2GP-PLYP-D3(BJ) 5.4% on 14, CCSD(T) 1.2% on 14.", "On 16 measured thresholds of dissociative ionisation (of halomethanes, three hydrides and three carbonyls), ωB97M-V is off by a mean of 0.25 eV (2.1%), which passes the limit of 3% that was set beforehand, as do its trends. It had no case like this one, so this counts as unchecked.", "Vertical affinities and the other thresholds have no check of their own."], "check_of_the_search": "120 of these molecules, of up to 25 atoms, were drawn at random and calculated again from other starts, with twice the search. Of 63 main-group ones, 59 kept their ionisation energies and adiabatic affinity within 0.05 eV (about 0.5% of an ionisation energy), and in 1 a value changed by over 0.2 eV or only one search found the ion. Of 57 with a transition metal, 54 kept their ionisation energies and adiabatic affinity within 0.05 eV (about 0.5% of an ionisation energy), and in none a value changed by over 0.2 eV or only one search found the ion.", "check_in_a_second_code": "Psi4 1.11 repeated ωB97M-V's single points for 56 small molecules drawn at random, from its own first guess and with no search for the electronic state. Of 99 adiabatic ionisation energies and affinities, 88 agree within 0.02 eV (about 0.2% of an ionisation energy, or 1% of an affinity), and 9 differ by over 0.1 eV. In 8 of those Psi4's total energies are the higher, as they would be if it stopped in a higher state. The median difference is 0.3 meV. ", "doubts": ["Some of these results are doubtful; see the notes after them."], "ionisation": {"vertical_ionisation_energy": {"eV": {"ωB97M-V": 9.73, "PBE0-D3(BJ)": 9.42, "r²SCAN-D4": 9.16, "B2GP-PLYP-D3(BJ)": 9.32, "CCSD(T)": 9.48}, "agreement": "They agree on its sign, and span 0.57 eV (6% of ωB97M-V's).", "of_which_eV": {"spin–orbit": 0.02}}, "adiabatic_ionisation_energy": {"eV": {"ωB97M-V": 9.28, "PBE0-D3(BJ)": 9.09, "r²SCAN-D4": 8.85, "B2GP-PLYP-D3(BJ)": 8.91, "CCSD(T)": 9.12}, "agreement": "They agree on its sign, and span 0.43 eV (5% of ωB97M-V's).", "of_which_eV": {"zero-point": 0.03, "spin–orbit": 0.01}}, "the_ion's_relaxation_from_the_neutral's_structure_in_ωB97M-V_eV": -0.47, "the_orbital_that_is_emptied_in_ωB97M-V": {"percent_on": {"Ru 4d": 77, "Cl 3p": 15, "Ru 5s": 6}, "rms_radius_Å": 1.3, "without_that_electron_it_is_a": "quintet"}}, "attachment": {"vertical_electron_affinity": {"eV": {"ωB97M-V": 2.65, "PBE0-D3(BJ)": 2.43, "r²SCAN-D4": 2.25, "B2GP-PLYP-D3(BJ)": 2.49, "CCSD(T)": 2.56}, "agreement": "They agree on its sign, and span 0.40 eV (15% of ωB97M-V's).", "of_which_eV": {"spin–orbit": 0.07}}, "adiabatic_electron_affinity": {"eV": {"ωB97M-V": 3.1, "PBE0-D3(BJ)": 2.85, "r²SCAN-D4": 2.68, "B2GP-PLYP-D3(BJ)": 2.99, "CCSD(T)": 3.12}, "agreement": "They agree on its sign, and span 0.44 eV (14% of ωB97M-V's).", "of_which_eV": {"zero-point": 0.04, "spin–orbit": -0.01}}, "anion's_vertical_detachment_energy": {"eV": {"ωB97M-V": 3.77, "PBE0-D3(BJ)": 3.52, "r²SCAN-D4": 3.24, "B2GP-PLYP-D3(BJ)": 3.66, "CCSD(T)": 3.71}, "agreement": "They agree on its sign, and span 0.53 eV (14% of ωB97M-V's).", "of_which_eV": {"spin–orbit": -0.09}}, "the_ion's_relaxation_from_the_neutral's_structure_in_ωB97M-V_eV": -0.5, "the_extra_electron's_orbital_in_the_relaxed_anion_in_ωB97M-V": {"percent_on": {"Ru 4d": 51, "Cl 3p": 26, "O 2p": 20}, "rms_radius_Å": 1.8, "without_that_electron_it_is_a": "quartet"}}, "breaking": {"a_threshold_is": "The least energy that an electron has to bring, for two parts at rest in their lowest forms. An ion can appear later than that, since no barrier or rate of breaking is calculated, and attachment happens only at the molecule's resonances, which aren't calculated either. A negative threshold means that the step gives out energy. To break a bond into neutrals or an ion pair, an electron usually has to excite the molecule first, which can take several eV more than the energy given. Only the breaks that are listed were calculated, and another, such as one within a ligand or the loss of H2 or HX, may need less.", "breaks": [{"parts": [{"species": "RuCl(OH)", "name": "chloro(hydroxo)ruthenium", "spins": {"RuCl(OH)": "quintet", "RuCl(OH)⁺": "quartet", "RuCl(OH)⁻": "quartet"}, "in_ωB97M-V_eV": {"adiabatic ionisation energy": 9.18, "adiabatic electron affinity": 2.11}}, {"species": "Cl", "name": "chlorine atom", "spins": {"Cl": "doublet", "Cl⁺": "triplet", "Cl⁻": "singlet"}, "in_ωB97M-V_eV": {"adiabatic ionisation energy": 12.99, "adiabatic electron affinity": 3.59}}], "thresholds": [{"bond dissociation energy at 0 K": "RuCl2(OH) → RuCl(OH) + Cl", "eV": {"ωB97M-V": 2.58, "PBE0-D3(BJ)": 2.7, "r²SCAN-D4": 3.02, "B2GP-PLYP-D3(BJ)": 2.61, "CCSD(T)": 2.58}, "agreement": "They agree on its sign, and span 0.44 eV (17% of ωB97M-V's).", "of_which_eV": {"zero-point": -0.06, "spin–orbit": -0.04}}, {"dissociative ionisation": "e⁻ + RuCl2(OH) → RuCl(OH)⁺ + Cl + 2 e⁻", "eV": {"ωB97M-V": 11.77, "PBE0-D3(BJ)": 11.79, "r²SCAN-D4": 11.92, "B2GP-PLYP-D3(BJ)": 11.72, "CCSD(T)": 11.81}, "agreement": "They agree on its sign, and span 0.20 eV (2% of ωB97M-V's).", "of_which_eV": {"zero-point": -0.04, "spin–orbit": -0.14}, "dissociation_energy_of_RuCl2(OH)⁺_into_these_in_ωB97M-V_eV": 2.49}, {"dissociative ionisation": "e⁻ + RuCl2(OH) → RuCl(OH) + Cl⁺ + 2 e⁻", "eV": {"ωB97M-V": 15.57, "PBE0-D3(BJ)": 15.67, "r²SCAN-D4": 16.05, "B2GP-PLYP-D3(BJ)": 15.49, "CCSD(T)": 15.48}, "agreement": "They agree on its sign, and span 0.57 eV (4% of ωB97M-V's).", "of_which_eV": {"zero-point": -0.06, "spin–orbit": -0.02}, "dissociation_energy_of_RuCl2(OH)⁺_into_these_in_ωB97M-V_eV": 6.29}, {"dissociative attachment": "e⁻ + RuCl2(OH) → RuCl(OH)⁻ + Cl", "eV": {"ωB97M-V": 0.47, "PBE0-D3(BJ)": 0.81, "r²SCAN-D4": 1.09, "B2GP-PLYP-D3(BJ)": 0.52, "CCSD(T)": 0.47}, "agreement": "They agree on its sign, and span 0.62 eV (132% of ωB97M-V's).", "of_which_eV": {"zero-point": -0.08, "spin–orbit": -0.05}, "dissociation_energy_of_RuCl2(OH)⁻_into_these_in_ωB97M-V_eV": 3.58}, {"dissociative attachment": "e⁻ + RuCl2(OH) → RuCl(OH) + Cl⁻", "eV": {"ωB97M-V": -1.0, "PBE0-D3(BJ)": -0.82, "r²SCAN-D4": -0.55, "B2GP-PLYP-D3(BJ)": -0.9, "CCSD(T)": -0.95}, "agreement": "They agree on its sign, and span 0.45 eV (45% of ωB97M-V's).", "of_which_eV": {"zero-point": -0.06, "spin–orbit": 0.0}, "dissociation_energy_of_RuCl2(OH)⁻_into_these_in_ωB97M-V_eV": 2.1}, {"ion pair": "e⁻ + RuCl2(OH) → RuCl(OH)⁺ + Cl⁻ + e⁻", "eV": {"ωB97M-V": 8.18, "PBE0-D3(BJ)": 8.27, "r²SCAN-D4": 8.35, "B2GP-PLYP-D3(BJ)": 8.21, "CCSD(T)": 8.29}, "agreement": "They agree on its sign, and span 0.17 eV (2% of ωB97M-V's).", "of_which_eV": {"zero-point": -0.04, "spin–orbit": -0.1}}]}, {"parts": [{"species": "RuCl2", "name": "ruthenium dichloride", "spins": {"RuCl2": "quintet", "RuCl2⁺": "quartet", "RuCl2⁻": "quartet"}, "in_ωB97M-V_eV": {"adiabatic ionisation energy": 9.78, "adiabatic electron affinity": 2.74}}, {"species": "OH", "name": "hydroxyl radical", "spins": {"OH": "doublet", "OH⁺": "triplet", "OH⁻": "singlet"}, "in_ωB97M-V_eV": {"adiabatic ionisation energy": 12.98, "adiabatic electron affinity": 1.7}}], "thresholds": [{"bond dissociation energy at 0 K": "RuCl2(OH) → RuCl2 + OH", "eV": {"ωB97M-V": 2.4, "PBE0-D3(BJ)": 2.44, "r²SCAN-D4": 2.76, "B2GP-PLYP-D3(BJ)": 2.47, "CCSD(T)": 2.45}, "agreement": "They agree on its sign, and span 0.36 eV (15% of ωB97M-V's).", "of_which_eV": {"zero-point": -0.13, "spin–orbit": 0.0}}, {"dissociative ionisation": "e⁻ + RuCl2(OH) → RuCl2⁺ + OH + 2 e⁻", "eV": {"ωB97M-V": 12.18, "PBE0-D3(BJ)": 12.09, "r²SCAN-D4": 12.19, "B2GP-PLYP-D3(BJ)": 12.11, "CCSD(T)": 12.24}, "agreement": "They agree on its sign, and span 0.15 eV (1% of ωB97M-V's).", "of_which_eV": {"zero-point": -0.12, "spin–orbit": -0.1}, "dissociation_energy_of_RuCl2(OH)⁺_into_these_in_ωB97M-V_eV": 2.9}, {"dissociative ionisation": "e⁻ + RuCl2(OH) → RuCl2 + OH⁺ + 2 e⁻", "eV": {"ωB97M-V": 15.38, "PBE0-D3(BJ)": 15.4, "r²SCAN-D4": 15.76, "B2GP-PLYP-D3(BJ)": 15.4, "CCSD(T)": 15.38}, "agreement": "They agree on its sign, and span 0.38 eV (2% of ωB97M-V's).", "of_which_eV": {"zero-point": -0.17, "spin–orbit": 0.0}, "dissociation_energy_of_RuCl2(OH)⁺_into_these_in_ωB97M-V_eV": 6.1}, {"dissociative attachment": "e⁻ + RuCl2(OH) → RuCl2⁻ + OH", "eV": {"ωB97M-V": -0.34, "PBE0-D3(BJ)": -0.03, "r²SCAN-D4": 0.29, "B2GP-PLYP-D3(BJ)": -0.2, "CCSD(T)": -0.2}, "agreement": "They disagree on its sign, and span 0.63 eV (185% of ωB97M-V's).", "of_which_eV": {"zero-point": -0.14, "spin–orbit": -0.01}, "dissociation_energy_of_RuCl2(OH)⁻_into_these_in_ωB97M-V_eV": 2.76}, {"dissociative attachment": "e⁻ + RuCl2(OH) → RuCl2 + OH⁻", "eV": {"ωB97M-V": 0.7, "PBE0-D3(BJ)": 0.87, "r²SCAN-D4": 1.15, "B2GP-PLYP-D3(BJ)": 0.73, "CCSD(T)": 0.68}, "agreement": "They agree on its sign, and span 0.47 eV (67% of ωB97M-V's).", "of_which_eV": {"zero-point": -0.12, "spin–orbit": 0.0}, "dissociation_energy_of_RuCl2(OH)⁻_into_these_in_ωB97M-V_eV": 3.8}, {"ion pair": "e⁻ + RuCl2(OH) → RuCl2⁺ + OH⁻ + e⁻", "eV": {"ωB97M-V": 10.47, "PBE0-D3(BJ)": 10.52, "r²SCAN-D4": 10.58, "B2GP-PLYP-D3(BJ)": 10.38, "CCSD(T)": 10.46}, "agreement": "They agree on its sign, and span 0.20 eV (2% of ωB97M-V's).", "of_which_eV": {"zero-point": -0.11, "spin–orbit": -0.1}}]}], "notes": ["In ωB97M-V the lowest dissociative ionisation here is e⁻ + RuCl2(OH) → RuCl(OH)⁺ + Cl + 2 e⁻, at 11.77 eV. It's the lowest in the other methods too.", "In ωB97M-V the lowest dissociative attachment here is e⁻ + RuCl2(OH) → RuCl(OH) + Cl⁻, at -1.00 eV. It's the lowest in the other methods too."]}, "structures": [{"species": "RuCl2(OH)", "spin": "quartet", "⟨S²⟩_in_ωB97M-V": 3.76, "spins_relaxed": ["doublet", "quartet", "sextet"], "electronic_energies_of_other_low_spins_over_this_one_eV": {"doublet": {"ωB97M-V": 0.11, "PBE0-D3(BJ)": 0.19, "r²SCAN-D4": 0.26, "B2GP-PLYP-D3(BJ)": 0.16}}, "starts_relaxed": {"by the learned potential": 78, "by DFT": 16}, "in_ωB97X-D3(BJ)": {"parts": [{"part": "Ru", "count": 1, "Hirshfeld_charge_e": 0.59, "Hirshfeld_spin": 2.4}, {"part": "Cl", "count": 1, "distances_Å": {"Ru–Cl": 2.226}, "Hirshfeld_charge_e": -0.24, "Hirshfeld_spin": 0.22}, {"part": "Cl", "count": 1, "distances_Å": {"Ru–Cl": 2.198}, "Hirshfeld_charge_e": -0.19, "Hirshfeld_spin": 0.16}, {"part": "OH", "count": 1, "distances_Å": {"Ru–O": 1.845}, "Hirshfeld_charge_e": -0.16, "Hirshfeld_spin": 0.23}], "angles_degrees": {"Cl–Ru–Cl": [112], "Cl–Ru–O": [98, 149]}, "zero_point_energy_eV": 0.417, "harmonic_wavenumbers_cm⁻¹": "60 117 158 318 364 412 712 732 3852", "atoms_Å": "Ru 0.000 0.000 0.000; Cl -2.033 0.895 0.135; Cl 1.146 0.316 1.849; O 1.177 -1.137 -0.852; H 2.013 -1.403 -0.453"}}, {"species": "RuCl2(OH)⁺", "spin": "triplet", "⟨S²⟩_in_ωB97M-V": 2.01, "spins_relaxed": ["singlet", "triplet", "quintet"], "electronic_energies_of_other_low_spins_over_this_one_eV": {"singlet": {"ωB97M-V": 0.31, "PBE0-D3(BJ)": 0.3, "r²SCAN-D4": 0.29, "B2GP-PLYP-D3(BJ)": 0.33, "note": "This is a mixture of spins (⟨S²⟩ is 1.00 in ωB97M-V), so the pure singlet's gap may differ much. It's probably about twice as large."}, "quintet": {"ωB97M-V": 0.36, "PBE0-D3(BJ)": 0.25, "r²SCAN-D4": 0.27, "B2GP-PLYP-D3(BJ)": 0.35}}, "starts_relaxed": {"by the learned potential": 66, "by DFT": 22}, "in_ωB97X-D3(BJ)": {"parts": [{"part": "Ru", "count": 1, "Hirshfeld_charge_e": 0.76, "Hirshfeld_spin": 1.48}, {"part": "Cl", "count": 2, "distances_Å": {"Ru–Cl": 2.101}, "Hirshfeld_charge_e": 0.09, "Hirshfeld_spin": 0.23}, {"part": "OH", "count": 1, "distances_Å": {"Ru–O": 1.762}, "Hirshfeld_charge_e": 0.06, "Hirshfeld_spin": 0.06}], "angles_degrees": {"Cl–Ru–Cl": [113], "Cl–Ru–O": [120]}, "zero_point_energy_eV": 0.449, "harmonic_wavenumbers_cm⁻¹": "82 115 160 483 504 558 798 851 3698", "atoms_Å": "Ru 0.000 0.000 0.000; Cl -2.092 0.132 -0.132; Cl 0.727 0.232 1.957; O 0.887 -0.997 -1.151; H 0.904 -1.972 -1.127"}}, {"species": "RuCl2(OH)⁻", "spin": "quintet", "⟨S²⟩_in_ωB97M-V": 6.01, "spins_relaxed": ["singlet", "triplet", "quintet"], "electronic_energies_of_other_low_spins_over_this_one_eV": {"triplet": {"ωB97M-V": 0.2, "PBE0-D3(BJ)": 0.28, "r²SCAN-D4": 0.29, "B2GP-PLYP-D3(BJ)": 0.32}, "singlet": {"ωB97M-V": 0.47, "PBE0-D3(BJ)": 0.56, "r²SCAN-D4": 0.59, "B2GP-PLYP-D3(BJ)": 0.67, "note": "This is a mixture of spins (⟨S²⟩ is 0.87 in ωB97M-V), so the pure singlet's gap may differ much."}}, "starts_relaxed": {"by the learned potential": 66, "by DFT": 22}, "in_ωB97X-D3(BJ)": {"parts": [{"part": "Ru", "count": 1, "Hirshfeld_charge_e": 0.31, "Hirshfeld_spin": 3.32}, {"part": "Cl", "count": 1, "distances_Å": {"Ru–Cl": 2.359}, "Hirshfeld_charge_e": -0.46, "Hirshfeld_spin": 0.21}, {"part": "Cl", "count": 1, "distances_Å": {"Ru–Cl": 2.385}, "Hirshfeld_charge_e": -0.47, "Hirshfeld_spin": 0.22}, {"part": "OH", "count": 1, "distances_Å": {"Ru–O": 1.995}, "Hirshfeld_charge_e": -0.38, "Hirshfeld_spin": 0.26}], "angles_degrees": {"Cl–Ru–Cl": [121], "Cl–Ru–O": [113, 126]}, "zero_point_energy_eV": 0.38, "harmonic_wavenumbers_cm⁻¹": "59 71 98 263 281 304 534 638 3886", "atoms_Å": "Ru 0.000 0.000 0.000; Cl -2.188 0.864 -0.172; Cl 1.367 0.515 1.885; O 0.911 -1.187 -1.320; H 1.806 -1.429 -1.071"}}], "notes_on_the_results": {"doubts": ["The doublet of RuCl2(OH) lies too close to its quartet to be sure of its spin.", "In B2GP-PLYP-D3(BJ), RuCl2(OH) at the anion's structure slid away from the electronic state that it started in."]}, "run_times": ["search over shapes, conformers and spins, with the learned potential OrbMol-v2, 2 runs (4 to 5 atoms): 19 to 25 s each on 4 vCPUs (AMD EPYC, Intel Xeon).", "ωB97X-D3(BJ) relaxations of a neutral species, with its vibrations, and its single points in four functionals and with spin–orbit coupling, and its ions at that structure, its Hartree–Fock orbitals and its dipole in small fields, in PySCF, 5 runs (1 to 5 atoms): 20 to 3,222 s each on 4 vCPUs (AMD EPYC).", "CCSD(T) in a quadruple-zeta basis, in PySCF, 6 runs (5 atoms): 659 to 1,209 s each on 16 vCPUs (AMD EPYC).", "search over the ions' shapes, conformers and spins, with the learned potential OrbMol-v2, 3 runs (3 to 5 atoms): 21 to 44 s each on 4 vCPUs (AMD EPYC, Intel Xeon).", "ωB97X-D3(BJ) relaxations of a cation, with its vibrations, and its single points in four functionals and with spin–orbit coupling, in PySCF, 5 runs (1 to 5 atoms): 14 to 1,453 s each on 4 vCPUs (AMD EPYC, Intel Xeon).", "ωB97X-D3(BJ) relaxations of an anion, with its vibrations, and its single points in four functionals and with spin–orbit coupling, in PySCF, 5 runs (1 to 5 atoms): 13 to 2,050 s each on 4 vCPUs (AMD EPYC, Intel Xeon).", "CCSD(T) in a quadruple-zeta basis, in PySCF, 12 runs (3 to 4 atoms): 269 to 475 s each on 8 vCPUs (AMD EPYC, Intel Xeon).", "CCSD(T) in a quadruple-zeta basis, in PySCF, 6 runs (1 to 2 atoms): 6 to 10 s each on 4 vCPUs (AMD EPYC)."]}